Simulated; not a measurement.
{"material": "amorphous Al₄₂B₂₉Si₂₉ oxide", "family": "silicate glasses and oxynitrides", "design": {"base": "Al", "second": "B", "second_percent": 29, "third": "Si", "third_percent": 29, "fourth": null, "fourth_percent": 0, "nitrogen": 0}, "nominal_atomic_percent": {"Al": 15.88, "B": 10.96, "O": 62.19, "Si": 10.96}, "method": "One cell of this glass, which learned potentials quenched from the melt and DFT then relaxed. One cell's values scatter about the glass's. Springs kept the hot anions from pairing. So fast a quench leaves more disorder than a real glass has, and the composition may really crystallise or unmix. VASP then calculated the cells in r²SCAN+rVV10 at one k-point, without spin. A cell counts as relaxed if no force is over 0.15 eV/Å. A learned potential proposes how the ions follow a strain or a field, and directions in which it slides are pinned. That can leave one cell's modulus a fifth too high. The moduli are Voigt's averages, an upper bound. Neighbours are counted within 1.32 times the cation's usual distance to its three nearest anions, and their means are over the cations. The mean bond length averages each kind of bond's median. The formation energy is from the elements' crystals and molecules, whose runs had their own cutoff and k-meshes, with no correction. The electrons' responses are plain r²SCAN's. The spectrum is of independent electrons on a finer mesh, with the empty bands raised by HSE06's shift. Tauc's line is fitted where α is 30,000 to 200,000 per cm, and no gap is given where it ends well below the cells' lowest transitions. The index is at 633 nm, from ε∞ in a finite field, with that spectrum's dispersion.", "check_against_measurements": {"summary": "Against measurements on dense films and bulk glasses of oxides and oxynitrides, this method's mean error, and its root-mean-square error in a change, were: density 1% low and 5% (45 cases); Young's modulus 18% low and 21% (29 cases); index 1% high and 3% (34 cases); dielectric constant κ 3% low and 37% (76 cases); Tauc gap 13% low and 23% (31 cases, and 1 with no value). Over amorphous materials of all sorts, they were 1% high and 2% for 50 bond lengths, and 1% high and 13% for 53 coordination numbers. No formation energy or thermal conductivity was compared.", "properties": {"density": {"bar": "met", "least_change_taken_as_resolved": "12%"}, "Young's modulus": {"bar": "missed, with an error in a change of 21% (23% among films), against a bar of 11% and 64% for predicting no change", "least_change_taken_as_resolved": "26%"}, "refractive index": {"bar": "missed, with an error in a change of 4.1% among films, against a bar of 3.5% and 19% for predicting no change", "least_change_taken_as_resolved": "7%"}, "dielectric constant κ": {"bar": "missed, with an error in a change of 37% (45% among films), against a bar of 15% and 90% for predicting no change", "least_change_taken_as_resolved": "57%"}, "Tauc gap": {"bar": "missed, with an error in a change of 23%, against a bar of 9% and 39% for predicting no change", "least_change_taken_as_resolved": "26%"}, "mean bond length": {"bar": "missed, with an error in a change of 2.7% among films, against a bar of 2% and 22% for predicting no change", "least_change_taken_as_resolved": "4%"}, "mean coordination number": {"bar": "missed, with an error in a change of 13% (15% among films), against a bar of 10% and 69% for predicting no change", "least_change_taken_as_resolved": "17%"}}}, "atoms_in_the_cell": {"Al": 17, "B": 11, "O": 64, "Si": 11}, "density_g_per_cm3": 2.333, "youngs_modulus_gpa": 71.37, "mean_coordination": 3.846, "mean_bond_length_angstrom": 1.648, "formation_energy_ev_per_atom": -2.911, "bulk_modulus_gpa": 49.974, "shear_modulus_gpa": 28.277, "failures": [], "structure_from_the_learned_potential": {"cubic_cell_side_angstrom": 11.143, "positions_angstrom": {"Al": [[8.225, 9.187, 0.848], [3.723, 6.736, 4.474], [0.435, 6.125, 1.32], [11.032, 8.543, 2.563], [5.59, 8.171, 2.584], [7.007, 5.101, 2.792], [6.278, 3.671, 5.007], [4.68, 3.751, 7.712], [5.196, 8.457, 11.14], [8.994, 10.788, 6.714], [4.09, 3.619, 3.103], [0.031, 2.987, 9.764], [3.71, 1.195, 7.729], [9.28, 10.09, 3.869], [3.876, 6.029, 1.548], [9.683, 3.722, 1.415], [10.955, 1.287, 7.13]], "B": [[10.081, 7.272, 0.134], [1.404, 5.671, 5.347], [6.355, 1.564, 8.907], [6.352, 7.686, 9.115], [9.681, 1.773, 3.446], [1.136, 7.935, 8.083], [9.156, 5.227, 7.633], [8.364, 5.699, 5.253], [0.344, 5.649, 8.314], [8.572, 2.209, 5.581], [10.512, 6.192, 4.176]], "O": [[5.839, 6.93, 10.183], [6.476, 8.916, 1.136], [8.423, 4.742, 1.909], [9.576, 3.328, 10.691], [0.242, 4.322, 1.733], [3.698, 0.632, 6.141], [6.077, 6.53, 2.707], [6.306, 7.303, 7.845], [10.586, 9.047, 4.535], [8.871, 4.113, 8.36], [0.438, 8.185, 6.925], [8.212, 10.532, 10.861], [8.915, 7.866, 11.064], [11.032, 6.742, 3.015], [5.927, 9.377, 6.271], [6.612, 8.935, 9.581], [0.011, 7.887, 0.883], [1.482, 9.209, 2.72], [4.927, 4.766, 9.043], [9.223, 1.406, 6.577], [7.405, 5.038, 4.59], [9.769, 2.186, 2.185], [0.845, 2.405, 6.348], [0.693, 4.248, 8.385], [4.273, 7.702, 1.293], [10.24, 5.99, 7.939], [5.087, 4.11, 6.133], [2.889, 3.241, 1.885], [10.832, 10.664, 6.564], [4.0, 2.307, 4.204], [3.873, 8.376, 3.715], [7.228, 4.72, 10.39], [3.998, 8.64, 7.756], [5.872, 3.746, 3.233], [9.317, 9.288, 2.313], [3.98, 9.268, 10.278], [5.765, 0.316, 4.605], [2.048, 4.799, 6.211], [4.906, 5.011, 0.563], [5.244, 2.083, 8.262], [1.349, 3.206, 10.839], [1.928, 9.605, 5.267], [7.296, 2.484, 5.795], [8.366, 5.56, 6.604], [8.517, 10.131, 8.182], [10.447, 5.973, 11.058], [6.594, 9.107, 3.684], [3.395, 10.932, 3.604], [6.38, 0.226, 9.021], [3.714, 5.415, 3.248], [2.037, 6.745, 4.905], [9.256, 2.64, 4.478], [9.945, 0.496, 3.81], [4.8, 6.953, 5.793], [11.014, 1.615, 8.791], [2.153, 5.6, 0.976], [0.097, 5.389, 5.014], [7.362, 2.313, 9.43], [9.226, 6.467, 4.511], [3.009, 2.932, 7.769], [1.263, 6.608, 8.507], [1.707, 8.905, 8.818], [3.09, 11.107, 8.697], [8.128, 10.295, 5.256]], "Si": [[3.225, 9.524, 8.91], [0.446, 9.361, 5.805], [6.473, 10.055, 4.93], [4.173, 0.792, 4.63], [2.644, 9.509, 3.767], [5.195, 8.049, 6.853], [1.734, 3.929, 1.061], [8.225, 3.632, 9.763], [1.637, 3.542, 7.111], [7.55, 10.306, 9.441], [5.683, 5.243, 10.346]]}}, "structure_relaxed_by_dft": {"cubic_cell_side_angstrom": 11.079, "positions_angstrom": {"Al": [[8.204, 9.118, 0.79], [3.791, 6.713, 4.445], [0.429, 6.109, 1.288], [10.985, 8.54, 2.497], [5.694, 8.154, 2.662], [7.05, 5.098, 2.889], [6.296, 3.572, 5.024], [4.644, 3.744, 7.72], [5.159, 8.406, 0.063], [9.027, 10.685, 6.803], [4.12, 3.613, 3.101], [0.08, 2.948, 9.674], [3.673, 1.191, 7.731], [8.78, 9.764, 3.759], [3.799, 5.98, 1.539], [9.609, 3.741, 1.326], [10.97, 1.291, 7.025]], "B": [[10.036, 7.249, 0.057], [1.424, 5.72, 5.304], [6.354, 1.54, 8.787], [6.323, 7.638, 9.131], [9.261, 1.618, 3.196], [1.09, 7.905, 7.954], [9.044, 5.371, 7.628], [8.39, 5.748, 5.211], [0.317, 5.641, 8.34], [8.559, 2.049, 5.503], [10.47, 6.222, 4.096]], "O": [[5.823, 6.882, 10.203], [6.467, 8.868, 1.178], [8.379, 4.769, 1.879], [9.55, 3.368, 10.486], [0.236, 4.287, 1.717], [3.596, 0.624, 6.142], [6.207, 6.577, 3.037], [6.308, 7.238, 7.866], [10.449, 9.088, 4.409], [8.559, 4.198, 8.129], [0.367, 8.102, 6.79], [8.107, 10.531, 10.84], [8.882, 7.855, 10.848], [11.055, 6.737, 2.955], [5.792, 9.232, 6.219], [6.513, 8.91, 9.587], [0.042, 7.865, 0.795], [1.553, 9.114, 2.655], [4.826, 4.754, 9.07], [9.216, 1.374, 6.594], [7.528, 4.865, 4.682], [9.581, 2.174, 2.017], [0.863, 2.444, 6.225], [0.66, 4.234, 8.31], [4.349, 7.607, 1.407], [10.106, 5.989, 8.224], [5.16, 4.076, 6.171], [2.896, 3.234, 1.904], [10.836, 10.616, 6.493], [4.023, 2.33, 4.237], [4.005, 8.412, 3.77], [7.177, 4.656, 10.335], [3.97, 8.507, 7.818], [5.893, 3.75, 3.26], [9.252, 9.026, 2.222], [3.824, 9.083, 10.331], [5.687, 0.27, 4.634], [2.06, 4.835, 6.166], [4.923, 4.974, 0.661], [5.203, 2.077, 8.24], [1.377, 3.176, 10.764], [1.91, 9.526, 5.198], [7.267, 2.294, 5.686], [8.532, 5.965, 6.537], [8.601, 9.955, 8.254], [10.365, 5.919, 10.998], [6.87, 9.175, 3.697], [3.344, 10.929, 3.57], [6.413, 0.194, 8.805], [3.738, 5.397, 3.23], [2.087, 6.757, 4.814], [9.29, 2.384, 4.397], [8.905, 0.327, 3.321], [4.737, 6.803, 5.862], [11.071, 1.579, 8.692], [2.138, 5.566, 0.941], [0.088, 5.485, 5.022], [7.373, 2.261, 9.319], [9.15, 6.468, 4.303], [2.98, 2.932, 7.732], [1.272, 6.587, 8.393], [1.626, 8.92, 8.662], [3.167, 11.022, 8.742], [8.073, 10.176, 5.466]], "Si": [[3.168, 9.428, 8.922], [0.402, 9.299, 5.681], [6.474, 10.021, 5.029], [4.12, 0.802, 4.646], [2.678, 9.462, 3.731], [5.141, 7.917, 6.893], [1.727, 3.888, 1.066], [8.167, 3.63, 9.599], [1.634, 3.565, 7.038], [7.526, 10.232, 9.398], [5.65, 5.203, 10.345]]}}, "run_times": ["melt and quench on the learned potential PET-MAD-S 1.6 (with VASP's single points, to correct its pressure), 6 runs (98 to 103 atoms): 3,038 to 3,680 s each on 4 vCPUs (Intel Xeon).", "r²SCAN+rVV10 relaxation in VASP, 6 runs (98 to 103 atoms): 330 to 1,092 s each on 16 vCPUs (AMD EPYC, Intel Xeon).", "r²SCAN response to a field in VASP, 4 runs (98 to 103 atoms): 1,091 to 1,833 s each on 16 vCPUs (AMD EPYC).", "r²SCAN+rVV10 force constants in VASP, 4 runs (98 to 103 atoms): 356 to 699 s each on 16 vCPUs (AMD EPYC, Intel Xeon).", "r²SCAN+rVV10 elastic constants in VASP, 5 runs (98 to 103 atoms): 798 to 1,396 s each on 16 vCPUs (AMD EPYC).", "HSE06 levels in VASP, 4 runs (98 to 103 atoms): 99 to 204 s each on 16 vCPUs (AMD EPYC).", "r²SCAN optical spectrum in VASP, 4 runs (98 to 103 atoms): 304 to 572 s each on 16 vCPUs (AMD EPYC).", "r²SCAN+rVV10 elastic constants in VASP, with no result: 995 s on 16 vCPUs (AMD EPYC)."]}